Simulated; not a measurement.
{"formula": "Ta2O5", "space_group": "P2/m", "property": "band gap", "method": {"name": "HSE06, without phonons or spin–orbit coupling, but for the values that name the coupling", "program": "dft", "known_error": "In our tests on 25 oxides of early transition metals to which it gave 2 to 4 eV, HSE06 missed the measured gap, mostly an edge of absorption, by 0.4 eV on average, and was usually too wide."}, "notes": ["The change that spin–orbit coupling makes to the gap is from HSE06 made self-consistent with it.", "Coordinates of k are in the reciprocal axes of the conventional cell."], "caution": "The crystal's structure or ground state is in some doubt; see the notes after the results.", "structure": {"cell": {"a": 6.288, "b": 3.781, "c": 40.743, "beta": 91.92}, "sites": [["Ta", "2m", 0.2107, 0, 0.9311], ["Ta", "2m", 0.2222, 0, 0.6572], ["Ta", "2m", 0.2358, 0, 0.3836], ["Ta", "2m", 0.2406, 0, 0.8415], ["Ta", "2m", 0.2479, 0, 0.1102], ["Ta", "2m", 0.254, 0, 0.5678], ["Ta", "2m", 0.2677, 0, 0.2942], ["Ta", "2m", 0.2795, 0, 0.0208], ["Ta", "2m", 0.2872, 0, 0.7464], ["Ta", "2m", 0.3009, 0, 0.4727], ["Ta", "2m", 0.3146, 0, 0.1991], ["O", "1a", 0, 0, 0], ["O", "2m", 0.0034, 0, 0.2716], ["O", "2m", 0.0103, 0, 0.4547], ["O", "2m", 0.0244, 0, 0.1809], ["O", "2m", 0.0851, 0, 0.885], ["O", "2m", 0.0968, 0, 0.6112], ["O", "2m", 0.1104, 0, 0.3376], ["O", "2m", 0.1233, 0, 0.0642], ["O", "2m", 0.3578, 0, 0.796], ["O", "2m", 0.3716, 0, 0.5224], ["O", "2m", 0.3842, 0, 0.9747], ["O", "2m", 0.3853, 0, 0.2488], ["O", "2m", 0.39, 0, 0.7012], ["O", "2m", 0.4036, 0, 0.4276], ["O", "2m", 0.4175, 0, 0.154], ["O", "2m", 0.4808, 0, 0.9103], ["O", "2m", 0.4932, 0, 0.6368], ["O", "2n", 0.1845, 0.5, 0.9382], ["O", "2n", 0.1966, 0.5, 0.6641], ["O", "2n", 0.2103, 0.5, 0.3905], ["O", "2n", 0.2223, 0.5, 0.1171], ["O", "2n", 0.2565, 0.5, 0.7523], ["O", "2n", 0.2702, 0.5, 0.4787], ["O", "2n", 0.2762, 0.5, 0.849], ["O", "2n", 0.2834, 0.5, 0.2051], ["O", "2n", 0.2896, 0.5, 0.5753], ["O", "2n", 0.3033, 0.5, 0.3017], ["O", "2n", 0.3089, 0.5, 0.0279]], "relaxed_in": "r²SCAN", "starting_structure": "a calculated one from the Materials Project"}, "values": {"band_gap_eV": 3.89, "gap_type": "indirect", "valence_top_at": "zone-boundary point k = (0, 0.5, 0.5)", "conduction_bottom_at": "zone-boundary point k = (0, 0, 0.5)", "least_direct_gap_eV": 4.13, "least_direct_gap_at": "zone-boundary point k = (0, 0.5, 0)", "band_gap_with_spin_orbit_eV": 3.89, "least_direct_gap_with_spin_orbit_eV": 4.08}, "measured": ["Measured on Ta2O5 (phase not stated): band gap 4.2 eV (300 K).", "Measured on Ta2O5 (Amm2): band gap 4.0 eV (powder, diffuse reflectance).", "Measured on Ta2O5 (phase not stated): band gap 4.0 eV (n-type)."], "ground_state": {"method": "r²SCAN", "program": "dft", "energy_above_hull_meV_per_atom": 26, "band_gap_eV": 2.89, "band_gap_with_spin_orbit_eV": 2.88, "magnetic_order": "none"}, "notes_on_the_results": {"notes": ["The remaining notes are on the crystal's structure and ground state.", "The crystal's relaxation began in space group Pm with 77 atoms in the primitive cell, and ended within 0.03 Å of the higher symmetry of space group P2/m.", "The crystal lies 26 meV per atom above another structure of this formula, one built by analogy with a form of Nb₂O₅, in space group C2/c.", "Another structure of this formula, one from the Materials Project in space group C2/m, lies 12 meV per atom below the crystal."]}, "run_times": {"this_property": ["HSE06 single point with band energies (77 atoms, 15 k-points, bands at 3 k-points): 1.8 min on 32 vCPUs (AMD EPYC).", "HSE06+SOC single point with band energies (77 atoms, 15 k-points, bands at 3 k-points): 14 min on 32 vCPUs (AMD EPYC).", "Together these used 8.3 vCPU-hours."]}}